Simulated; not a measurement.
{"formula": "AuSbO4", "space_group": "C2/c", "property": "band gap under pressure", "method": {"name": "r²SCAN, from cells of slightly less and more volume with the shape and atoms relaxed, at 0 K", "program": "dft", "known_error": "In our tests of r²SCAN on nine mostly stiff crystals without moments, the gap's dE/d ln V was on average 1.0 eV from the measured one and its dE/dP 7 meV per GPa, though a soft crystal's error per GPa can be many times that."}, "notes": ["The slopes leave out spin–orbit coupling, which can change them.", "The remaining notes are on the crystal's structure and ground state.", "In our tests on compounds of Rh, Ir, Pd, Pt or Au with oxygen or a halogen, the gap in r²SCAN was typically 30 to 50% narrower than HSE06's, which may itself be too wide."], "caution": "The crystal's structure or ground state is in some doubt; see the notes after the results.", "structure": {"cell": {"a": 8.678, "b": 7.052, "c": 6.515, "beta": 93.8}, "sites": [["Au", "4c", 0.25, 0.25, 0], ["Sb", "4e", 0, 0.5138, 0.25], ["O", "8f", 0.0272, 0.3163, 0.0291], ["O", "8f", 0.2172, 0.4324, 0.7689]], "relaxed_in": "r²SCAN", "starting_structure": "a guess, made by putting other elements into another crystal's structure, and relaxing or resizing it with learned potentials"}, "values": {"gap_slope_with_pressure_meV_per_GPa": 40.7, "gap_slope_with_log_volume_eV": -1.47, "least_direct_gap_slope_with_log_volume_eV": -1.71, "hydrostatic_bulk_modulus_GPa": 36.2}, "ground_state": {"method": "r²SCAN", "program": "dft", "energy_above_hull_meV_per_atom": 88, "band_gap_eV": 2.43, "band_gap_with_spin_orbit_eV": 2.4, "magnetic_order": "none"}, "notes_on_the_results": {"notes": ["With 2% less and more volume (steps of 0.02 in ln V), and the shape and atoms relaxed, the pressure changes by +0.76 and −0.69 GPa, which is a bulk modulus of 36.2 GPa. Each 1% of volume changes a by −0.05%, b by 0.85% and c by 0.20%, and the angles too.", "The r²SCAN gap changes by +29 meV when squeezed and by −30 meV when stretched, so dE/d ln V is −1.47 eV and dE/dP is 40.7 meV per GPa.", "The least direct gap changes by +31 meV when squeezed and by −37 meV when stretched, so its dE/d ln V is −1.71 eV and its dE/dP is 47.3 meV per GPa.", "The remaining notes are on the crystal's structure and ground state.", "Another structure of this formula, one from Alexandria in space group Cmmm, lies 45 meV per atom below the crystal."]}, "run_times": {"this_property": ["r²SCAN relaxation in a fixed cell, 7 runs (12 atoms, 192 k-points): from 9 s (1 step) to 28 s (5 steps) on 16 vCPUs (Intel Xeon), summing to 2.0 min.", "r²SCAN single point with band energies, 3 runs (12 atoms, 48 k-points): from 18 s (bands at 53 k-points) to 20 s (bands at 56 k-points) on 4 vCPUs (Intel Xeon), summing to 57 s.", "Together these used 36 vCPU-minutes."]}}